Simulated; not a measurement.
{"formula": "H2I3", "space_group": "Fdd2", "property": "orbital make-up of the electronic states", "method": {"name": "r²SCAN+rVV10, with Löwdin's projections of the states", "program": "our DFT code", "known_error": "In our tests on 61 crystals, our DFT code and VASP agreed within 0.05 eV on a centre and 1 point on a share nine times in ten, but another choice of orbitals often changes a share by 10 to 60% of itself, and typically moves a centre by 0.1 eV, or by 0.3 for an early metal's d and 0.7 for a metal's p."}, "notes": ["Our DFT code projects the states on free atoms' orbitals, made orthogonal by Löwdin's method, and our own script averages over energy, so counts and shares are approximate.", "A shell's centre is the mean energy of the middle 80% of its filled states, over all its element's atoms, and its marks are the means around their 10% and 90% points. Its count includes its share of the bonds, so a formally empty shell has one too.", "Energies are from the Fermi level, and states are counted down to −12 eV, or −17 for I 5p. A shell may have gaps between its marks, so its centre is a mean and needn't be a level. Weight in a distant band can pull a mark far out, and the centre too.", "Densities of states are of both spins, and are converged to about 5%, except beside narrow peaks and in dips. Those at the Fermi level are averaged over about 0.1 eV, so beside a steep edge they take in its tail.", "The rest of the states lies in shells that aren't named, such as most elements' outer s, or in no orbital, as between the atoms.", "These states are calculated without spin–orbit coupling, which would split I 5p."], "caution": "The crystal's structure or ground state is in some doubt; see the notes after the results.", "values": {"filled_shells": {"H 1s": {"electrons_per_atom": 1.0, "centre_eV": -4.76, "lower_mark_eV": -5.2, "upper_mark_eV": -4.2}, "I 5p": {"electrons_per_atom": 5.0, "centre_eV": -2.11, "lower_mark_eV": -4.6, "upper_mark_eV": -0.5}}, "states_at_the_fermi_level_per_eV_per_atom": 0.49, "mean_states_per_eV_per_atom_in_ranges_from_the_fermi_level": {"−1.5 to 0 eV": 0.76, "−0.3 to 0 eV": 0.54, "0 to 0.3 eV": 0.43, "0 to 1.5 eV": 0.2}, "shares_at_the_fermi_level_percent": {"I 5p": 98, "the rest": 2}, "states_at_the_fermi_level_per_eV_per_atom_of_its_element": {"H 1s": 0.0, "I 5p": 0.8}}, "structure": {"cell": {"a": 2.966, "b": 26.321, "c": 15.75}, "sites": [["H", "16b", 0.0641, 0.0122, 0], ["I", "8a", 0, 0, 0.7353], ["I", "16b", 0.099, 0.3752, 0.1102]], "relaxed_in": "r²SCAN+rVV10", "starting_structure": "a calculated one from the Alexandria database"}, "ground_state": {"method": "r²SCAN+rVV10", "program": "our DFT code", "energy_above_hull_meV_per_atom": 90, "magnetic_order": "none"}, "notes_on_the_results": {"notes": ["Within 1.5 eV of the Fermi level the density of states, per eV and atom and averaged over about 0.1 eV, is highest (1.07) at −1.15 eV. Within 1.5 eV of the Fermi level it is lowest (0.094) at +0.90 eV.", "The remaining notes are on the crystal's structure and ground state.", "The crystal's relaxation moved far from the starting structure.", "In our runs, under 1% of the halogen-rich crystals that began from a measured structure were metals without moments. So the real crystal may distort, split its valences or take moments, and have a gap, though HSE06 seldom opened one in such a metal's own structure."]}, "run_times": {"this_property": ["Our DFT code, r²SCAN+rVV10 single point with density of states (10 atoms, 12×12×12 k-mesh, 23×23×23 k-mesh for the density of states): 17 min on 16 vCPUs (Intel Xeon)."]}}